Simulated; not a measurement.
{"formula": "Rb2OsBr6", "space_group": "I4/mmm", "property": "Mössbauer parameters", "of": {"nucleus": "189Os"}, "method": {"name": "r²SCAN+rVV10", "program": "dft", "known_error": "These runs use the DFT code's usual PAW data, as the ground state did."}, "notes": ["The parameters are for atoms at rest. Velocities are for the γ ray of 36.2 keV. The coupling is eQVzz, for the ground level's tabulated quadrupole moment Q of +860 mb (Stone, IAEA, INDC(NDS)-0833, 2021).", "The hyperfine field rests on the calculated magnetic order, leaves out its orbital and dipolar parts, which can be as large, and isn't given as a value. It has hardly been tested at this nucleus, and may be several times off.", "The isomer shift is against a source of ¹⁸⁹Ir, from the density at the nucleus by a straight line that is fitted to the measured shifts of 5 sites. So few sites, none of them in an alloy, make the known error itself unsure, and three of them are complex ions, which we calculated in salts of our own choice. We haven't compared this nucleus's calculated couplings with measured ones.", "Spin–orbit coupling is left out, which can move the gradients at and beside Os. In our tests it moved some heavy elements' by next to nothing, and Bi's in Bi₂Se₃ by over half.", "The gradients are those of the magnetic state, whose order, uneven filling of the orbitals or slight distortion can give a site a gradient or an asymmetry that the structure's symmetry forbids.", "The gradient at Os depends on how its open d shell is filled, which spin–orbit coupling, left out here, can change. In our tests on four salts of Fe with nearly degenerate d orbitals, the splittings were mostly 1.6 to 3 times too large.", "The remaining notes are on the crystal's structure and ground state.", "The ground state's two gaps alone don't show whether spin–orbit coupling has inverted the bands.", "Without a U, the gap in r²SCAN+rVV10 of a compound with moments on an open d shell can be several times too narrow.", "With spin–orbit coupling a gap in r²SCAN+rVV10 is usually too narrow, unless the bands are inverted, so it needn't be nearer the real one than the gap without.", "The magnetic orders were compared without spin–orbit coupling, which is strong on Os, and can change which is lowest.", "r²SCAN+rVV10 can choose the wrong magnetic order, or give one to a crystal that really has none."], "caution": "The crystal's structure or ground state is in some doubt; see the notes after the results.", "values": {"sites": {"Os": {"isomer_shift_mm_per_s": 1.0, "quadrupole_coupling_mm_per_s": 24.86, "Vzz_1e21_V_per_m2": 34.9, "asymmetry": 0, "Vzz_axis": "along c (towards a neighbouring Br)", "contact_hyperfine_field_T": null}}}, "structure": {"cell": {"a": 7.491, "c": 9.884}, "sites": [["Rb", "4d", 0, 0.5, 0.25], ["Os", "2a", 0, 0, 0], ["Br", "4e", 0, 0, 0.249], ["Br", "8h", 0.2368, 0.2368, 0]], "relaxed_in": "r²SCAN+rVV10", "starting_structure": "a calculated one, made by putting other elements into a structure from the Materials Project or the Crystallography Open Database and relaxing it with the learned potential PET-OMat"}, "ground_state": {"method": "r²SCAN+rVV10", "program": "dft", "energy_above_hull_meV_per_atom": 0, "magnetic_order": "antiferromagnetic"}, "notes_on_the_results": {"notes": ["At Os the calculation gives a contact hyperfine field of size 43.0 T.", "By Löwdin's projections in the DFT code, Os's d orbitals hold 6.51 electrons, and dxy + dx²−y² − (dxz + dyz)/2 − dz² is +0.64, with z along the axis of Vzz. These counts move charge from anions to cations, so they compare only between sites with like neighbours, and to about 0.03 electron. A positive imbalance makes Vzz more positive, but uneven p orbitals, which aren't counted, often outweigh it.", "The remaining notes are on the crystal's structure and ground state.", "The crystal's relaxation began in space group Fm-3m with 9 atoms in the primitive cell, and didn't keep that symmetry.", "By the formula's charges, its Os has four 5d electrons, and in an octahedron spin–orbit coupling usually leaves such an ion with no moment (J = 0). So the real crystal may well have no moments on Os, and no order of them. In our tests K₂OsBr₆ and Ba₂YIrO₆ kept their moments even with the coupling, though both are really non-magnetic (Warzanowski et al., doi:10.1103/PhysRevB.108.125120, 2023; and Hammerath et al., arXiv:1707.06027, 2017)."]}, "run_times": {"this_property": ["r²SCAN+rVV10 single point with electric field gradients (18 atoms, 128 k-points, spin-polarised): 2.6 min on 4 vCPUs (Intel Xeon).", "r²SCAN+rVV10 single point (18 atoms, 128 k-points, spin-polarised): 74 s on 16 vCPUs (Intel Xeon).", "Together these used 30 vCPU-minutes."]}}